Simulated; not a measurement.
{"formula": "Ni3IrPt4", "space_group": "I4/mmm", "property": "magnetic ground state among collinear orders", "method": {"name": "r²SCAN", "program": "dft", "known_error": "On metals of V to Ni other than oxides and halides in our tests, it told rightly whether a magnet has a net moment or is an antiferromagnet in 82 of 96, made strong magnets' net moments 14% too large on average, and gave moments to 13 of 22 that have no magnetic order. Its competing phases and elements may have used any of our builds. Put on one zero, their energies agreed within 0.13 meV per atom in nine of ten, but about one magnetic run in fifty ended in another state."}, "notes": ["The moments are spins alone, and a site's is that within a sphere whose radius is about 0.4 of its atom's shortest bond.", "A label such as Ni1 counts that element's sites, in the structure's order.", "The values with spin–orbit coupling rest on a further run, with no atom moved and the spins started along c. All the others leave it out.", "Moments that are too large can reverse the polarisation's sign, as they do in iron.", "In our tests r²SCAN made most magnetic metals' net moments too large, a few by over half. A weak moment can be several times too large, and even a large one may not be real."], "caution": "Some of these results are doubtful; see the notes after them.", "structure": {"cell": {"a": 3.824, "c": 14.811}, "sites": [["Ni", "2a", 0, 0, 0], ["Ni", "4e", 0, 0, 0.2495], ["Ir", "2b", 0, 0, 0.5], ["Pt", "8g", 0, 0.5, 0.1287]], "relaxed_in": "r²SCAN", "starting_structure": "a calculated one from the Alexandria database"}, "values": {"magnetic_order": "ferromagnetic", "kind_of_order_is_decided_in_this_method": true, "net_moment_μB_per_formula_unit": 3.81, "magnetisation_T": 0.41, "site_moments_μB": {"Ni1": 0.94, "Ni2": 0.95, "Ir": 0.18, "Pt": 0.25}, "spin_polarisation_at_fermi_level_percent": -44, "with_spin_orbit": {"sizes_of_spin_moments_μB": {"Ni": 0.91, "Ir": 0.18, "Pt": 0.24}, "net_spin_moment_μB_per_formula_unit": 3.66}, "without_it_on_the_same_k_points": {"sizes_of_spin_moments_μB": {"Ni": 0.94, "Ir": 0.17, "Pt": 0.25}, "net_spin_moment_μB_per_formula_unit": 3.76}, "list_of_orders": [{"order": "parallel spins", "energy_meV_per_magnetic_atom": 0}, {"order": "spins opposed in none of the Ir–Ni1 pairs at 2.70 Å, all of the Ni2–Ni2 pairs at 2.70 Å and none of the Ni1–Ni2 pairs at 3.70 Å (0.6 μB on Ir)", "energy_meV_per_magnetic_atom": 17.9}, {"order": "spins opposed in none of the Ir–Ni1 pairs at 2.70 Å, none of the Ni2–Ni2 pairs at 2.70 Å and half of the Ni1–Ni2 pairs at 3.70 Å", "energy_meV_per_magnetic_atom": 26}]}, "ground_state": {"method": "r²SCAN", "program": "dft", "energy_above_hull_meV_per_atom": 54}, "notes_on_the_results": {"notes": ["By their coarse meshes of k-points, the list's energies can be several meV off.", "The polarisation is averaged over about 0.1 eV, and is negative since it favours the minority spin.", "This is the lowest state found from 11 collinear starts. The list's distances and energies, per Ni, are from rougher runs with fewer k-points, on the structure relaxed from parallel spins. With the two compared states relaxed and with the full k-points, the best other state lies 21 meV per Ni higher. The list leaves out further states, from +30 up."]}}